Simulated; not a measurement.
{"formula": "SrMnFeP2", "space_group": "I-4m2", "property": "Bader charges", "method": {"name": "r²SCAN, with Bader's analysis of the density", "program": "our DFT code", "known_error": "In our tests on over 100 crystals, our DFT code's and VASP's mean charges of an element differed by 0.01 e in the median, and by about 0.3 e at most, in perchlorates, where our DFT code's match a calculation with all the electrons."}, "notes": ["A Bader charge is not an oxidation state: in a salt it's usually smaller, and in an alloy it also counts how the atoms share the space.", "Our own script averages the atoms' charges, and gives any maximum of the density on a bond between two like atoms of a non-metal or metalloid to those atoms.", "Electrons between the atoms, as in an electride, count as an atom's unless the density has a maximum there.", "The remaining notes are on the crystal's structure and ground state.", "r²SCAN puts the magnetic metals Cr, Fe and Co too low in energy beside many of their compounds, so one that has been made can seem unstable, most of all where that element is among its competing phases.", "r²SCAN can give a metal moments that are too large, or that the real one lacks, and can choose the wrong order."], "values": {"mean_charges_e": {"Sr": 1.46, "Mn": 0.79, "Fe": 0.47, "P": -1.36}, "mean_basin_volumes_Å3": {"Sr": 18.9, "Mn": 11.8, "Fe": 12.6, "P": 24.7}}, "structure": {"cell": {"a": 3.915, "c": 12.118}, "sites": [["Sr", "2a", 0, 0, 0], ["Mn", "2c", 0, 0.5, 0.25], ["Fe", "2d", 0, 0.5, 0.75], ["P", "4e", 0, 0, 0.3562]], "relaxed_in": "r²SCAN", "starting_structure": "a calculated one from the Open Quantum Materials Database"}, "ground_state": {"method": "r²SCAN", "program": "our DFT code", "energy_above_hull_meV_per_atom": 53, "magnetic_order": "ferrimagnetic"}, "run_times": {"this_property": ["Our DFT code, r²SCAN single point with Bader charges (5 atoms, 1,176 k-points, spin-polarised): 78 s on 4 vCPUs (AMD EPYC)."]}}